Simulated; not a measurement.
{"formula": "Rb2HgPoS", "space_group": "P2_1/m", "property": "Bader charges", "method": {"name": "r²SCAN+rVV10, with Bader's analysis of the density", "program": "our DFT code", "known_error": "In our tests on over 100 crystals, our DFT code's and VASP's mean charges of an element differed by 0.01 e in the median, and by about 0.3 e at most, in perchlorates, where our DFT code's match a calculation with all the electrons."}, "notes": ["A Bader charge is not an oxidation state: in a salt it's usually smaller, and in an alloy it also counts how the atoms share the space.", "Our own script averages the atoms' charges, and gives any maximum of the density on a bond between two like atoms of a non-metal or metalloid to those atoms.", "The values leave out spin–orbit coupling.", "The remaining notes are on the crystal's structure and ground state.", "Nearly all the compounds of Po from which the hull is built are copies of like elements' compounds, so a missing competing phase is likelier than usual.", "The ground state's two gaps alone don't show whether spin–orbit coupling has inverted the bands.", "Without spin–orbit coupling, the gap in r²SCAN+rVV10 of a compound of Pb, Bi or Po can be far wider than the real one, as it is in PbTe and Bi₂Te₃.", "With spin–orbit coupling a gap in r²SCAN+rVV10 is usually too narrow, unless the bands are inverted, so it needn't be nearer the real one than the gap without."], "structure": {"cell": {"a": 8.261, "b": 4.721, "c": 10.466, "beta": 106.44}, "sites": [["Rb", "2e", 0.1886, 0.25, 0.3927], ["Rb", "2e", 0.2185, 0.25, 0.9739], ["Hg", "2e", 0.521, 0.25, 0.744], ["Po", "2e", 0.6919, 0.25, 0.2997], ["S", "2e", 0.8242, 0.25, 0.8202]], "relaxed_in": "r²SCAN+rVV10", "starting_structure": "a guess, made by putting other elements into another crystal's structure, with its cell estimated from like compounds, by learned potentials and a fit to DFT's volumes"}, "values": {"mean_charges_e": {"Rb": 0.79, "Hg": 0.08, "Po": -0.61, "S": -1.06}, "mean_basin_volumes_Å3": {"Rb": 30.9, "Hg": 34.0, "Po": 59.9, "S": 38.6}}, "ground_state": {"method": "r²SCAN+rVV10", "program": "our DFT code", "energy_above_hull_meV_per_atom": 15, "magnetic_order": "none"}, "run_times": {"this_property": ["Our DFT code, r²SCAN+rVV10 single point with Bader charges (10 atoms, 96 k-points): 12 s on 16 vCPUs (Intel Xeon)."]}}